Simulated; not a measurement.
{"formula": "NiSO4·H2O", "space_group": "C2/c", "property": "electronic permittivity and Born charges", "method": {"name": "HSE06 perturbation theory, with the ions held, on the structure from r²SCAN+U (U = 2.4 eV on Ni), in its magnetic order", "program": "dft", "known_error": "In our tests of HSE06 on 15 magnetic insulators, beside four in which it gave no value or didn't finish, the electronic permittivity was typically 6% from the measured one, and no crystal's mean error was much over 10%, except in two compounds of Eu, whose values were 20 and 51% too high, but no tested crystal was molecular or hydrogen-bonded."}, "notes": ["The indices and the reflectance, at normal incidence, hold well below the gap and above the vibrations, and the polarisability is by Clausius and Mossotti's relation. A single permittivity is a mean over directions, and the single index and the reflectance follow from the mean electronic permittivity. The principal indices are listed lowest first, and the birefringence is their spread.", "Tensors have x along a and y in the plane of a and b, and a Born tensor is that of the atom at its site's listed position, with a row for each direction of the field. An element's sites are numbered in the structure's order.", "The structure's stability wasn't tested in HSE06.", "The remaining notes are on the crystal's structure and ground state.", "In our tests on oxides of divalent Mn or Ni, the gap in r²SCAN with a U was mostly too narrow, by up to 1.8 eV.", "r²SCAN+U can choose the wrong magnetic order, or give one to a crystal that really has none."], "values": {"electronic_permittivity": 2.72, "refractive_index": 1.65, "principal_refractive_indices": [1.615, 1.638, 1.693], "birefringence": 0.078, "reflectance_below_the_gap": 0.06, "electronic_polarisability_Å3_per_formula_unit": 7.48, "electronic_permittivity_tensor": [[2.83, 0, -0.09], [0, 2.68, 0], [-0.09, 0, 2.65]], "born_charges_e": [{"site": "Ni", "mean": 2.24, "tensor": [[2.15, -0.25, 0.04], [-0.32, 2.31, -0.08], [-0.27, -0.03, 2.26]]}, {"site": "H", "mean": 0.7, "tensor": [[1.22, -0.36, -0.19], [-0.29, 0.47, 0.09], [-0.1, 0.03, 0.4]]}, {"site": "S", "mean": 3.8, "tensor": [[3.93, 0, -0.58], [0, 3.7, 0], [0.2, 0, 3.76]]}, {"site": "O1", "mean": -1.2, "tensor": [[-1.55, 0, -0.04], [0, -0.87, 0], [-0.16, 0, -1.18]]}, {"site": "O2", "mean": -1.51, "tensor": [[-1.6, 0.51, 0.75], [0.46, -1.38, -0.58], [0.55, -0.53, -1.56]]}, {"site": "O3", "mean": -1.6, "tensor": [[-1.87, 0.44, -0.27], [0.4, -1.67, 0.56], [-0.34, 0.56, -1.26]]}]}, "structure": {"cell": {"a": 6.762, "b": 7.693, "c": 7.409, "beta": 116.82}, "sites": [["Ni", "4c", 0.25, 0.25, 0], ["H", "8f", 0.0871, 0.0454, 0.7038], ["S", "4e", 0, 0.4107, 0.25], ["O", "4e", 0, 0.8793, 0.25], ["O", "8f", 0.0162, 0.302, 0.0943], ["O", "8f", 0.2009, 0.4767, 0.8425]], "relaxed_in": "r²SCAN+U (U = 2.4 eV on Ni)", "starting_structure": "a measured one from the Crystallography Open Database"}, "ground_state": {"method": "r²SCAN+U", "program": "dft", "energy_above_hull_meV_per_atom": 0, "magnetic_order": "antiferromagnetic"}, "run_times": {"this_property": ["HSE06 single point (36 atoms, 8 k-points, spin-polarised): 46 s on 16 vCPUs (AMD EPYC).", "HSE06 DFPT permittivity and Born charges with their ground state (36 atoms, 8 k-points, further k-points of its own for the field's response, spin-polarised): 6.5 min on 16 vCPUs (AMD EPYC).", "Together these used 1.9 vCPU-hours."]}}